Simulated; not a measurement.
{"formula": "K2CuIn3Se6", "space_group": "C2/c", "property": "relaxed structure and ground state", "method": {"name": "LAK", "program": "VASP 6.6.1", "in_general": "The crystal is relaxed with density functional theory in VASP, a plane-wave PAW code, using LAK, a meta-GGA functional, with spin. DFT starts from a learned potential's guess (PET-MAD or PET-OMat) where that lies near the starting structure, and from the starting structure too where the guess goes far. A few collinear magnetic orders are tried wherever a moment survives, and the relaxation keeps the starting symmetry unless such an order lowers it. All this is at 0 K, for perfectly ordered crystals, without zero-point energy, spin–orbit coupling, a Hubbard U or long-range dispersion forces. VASP gives the energies, forces and stresses, and our own optimiser moves the atoms and the cell, with the stress corrected for the finite cutoff."}, "structure": {"cell": {"a": 11.727, "b": 11.741, "c": 21.415, "beta": 97.98}, "sites": [["K", "8f", 0.0849, 0.1883, 0.0865], ["K", "8f", 0.1668, 0.4356, 0.4136], ["Cu", "8f", 0.2502, 0.1863, 0.75], ["In", "4e", 0, 0.0607, 0.25], ["In", "4e", 0, 0.5654, 0.25], ["In", "8f", 0.0369, 0.1871, 0.8892], ["In", "8f", 0.2137, 0.4367, 0.6108], ["Se", "8f", 0.0768, 0.3047, 0.5357], ["Se", "8f", 0.1032, 0.4265, 0.1788], ["Se", "8f", 0.119, 0.06, 0.6785], ["Se", "8f", 0.1399, 0.1991, 0.3212], ["Se", "8f", 0.1565, 0.3147, 0.8211], ["Se", "8f", 0.1877, 0.0693, 0.9644]], "relaxed_in": "LAK", "starting_structure": "a measured one from the Crystallography Open Database", "before_relaxation": {"space_group": "C2/c", "cell": {"a": 11.445, "b": 11.495, "c": 21.263, "beta": 97.68}, "sites": [["K", "8f", 0.0791, 0.1844, 0.0826], ["K", "8f", 0.1632, 0.4406, 0.4174], ["Cu", "8f", 0.2488, 0.1874, 0.75], ["In", "4e", 0, 0.061, 0.25], ["In", "4e", 0, 0.5635, 0.25], ["In", "8f", 0.0342, 0.1876, 0.8851], ["In", "8f", 0.2164, 0.4371, 0.6147], ["Se", "8f", 0.0756, 0.309, 0.5404], ["Se", "8f", 0.1019, 0.4243, 0.1793], ["Se", "8f", 0.1211, 0.058, 0.6795], ["Se", "8f", 0.137, 0.2011, 0.3208], ["Se", "8f", 0.1568, 0.3178, 0.8204], ["Se", "8f", 0.1812, 0.0665, 0.9599]]}}, "values": {"volume_Å3_per_atom": 30.41, "density_g_per_cm3": 4.37, "formation_energy_eV_per_atom": -0.964, "band_gap_eV": 1.19, "least_direct_gap_eV": 1.19, "magnetic_order": "none"}, "measured": ["Measured at an unlisted temperature: a = 11.445 Å, b = 11.495 Å, c = 21.263 Å and β = 97.68° (Ma et al., Inorganic Chemistry, 2003; COD 4313155). The relaxed volume is 5.3% larger. In the measured cell, the relaxed fractional coordinates put every atom within 0.12 Å of its measured place."], "notes_on_the_results": {"notes": ["Relaxed K₂CuIn₃Se₆: space group C2/c, 48 atoms in the primitive cell, 30.41 Å³ per atom, 4.37 g/cm³", "Neighbours: K1 and K2 have 6 Se at 3.31 to 3.53 Å [distorted KSe₆ trigonal prism; 1 more Se at 4.15 to 4.16 Å]. Cu has 4 Se (2 at 2.50, 1 at 2.51 and 1 at 2.52 Å) [CuSe₄ tetrahedron, angles 106 to 116°]. In1, In2, In3 and In4 have 4 Se at 2.62 to 2.64 Å [InSe₄ tetrahedron, angles 104 to 115°]. Se1 and Se6 have 2 In at 2.62 Å (105° apart) and 2 K at 3.31 to 3.33 Å. Se2, Se3, Se4 and Se5 have 1 Cu at 2.50 to 2.52 Å, 2 In at 2.62 to 2.64 Å and 2 K at 3.38 to 3.53 Å.", "Formation energy: −0.964 eV per atom, from bcc K (space group Im-3m), fcc Cu (space group Fm-3m), tetragonal In (space group I4/mmm) and trigonal Se (space group P3_121).", "Magnetism: no moments survive from a start with parallel spins.", "Band gap (LAK): 1.19 eV, direct, at Γ."]}, "run_times": {"this_calculation": ["The learned potential PET-MAD, first guess at the structure, which DFT may not use (48 atoms): 8 s on 4 vCPUs (AMD EPYC).", "VASP, LAK single point, 2 runs (48 atoms): 50 min (16 k-points) and 2.2 h (9 k-points, spin-polarised, light settings) on 16 vCPUs (AMD EPYC).", "The learned potential PET-OMat, finite-difference Hessian to precondition DFT's relaxation (48 atoms): 15 s on 4 vCPUs (AMD EPYC).", "VASP, LAK relaxation (48 atoms, 9 k-points, 15 steps): 4.0 h on 16 vCPUs (AMD EPYC).", "VASP, LAK single point with band energies (48 atoms, 9 k-points, bands at 45 k-points): 1.9 h on 16 vCPUs (Intel Xeon).", "Together these used 144 vCPU-hours."]}}